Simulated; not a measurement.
{"formula": "Nb", "space_group": "Im-3m", "property": "dilute substitutional solute", "of": {"solute": "Hf"}, "method": {"name": "r²SCAN supercell, relaxed in a fixed cell and corrected for its strain", "program": "dft", "known_error": "In pure non-magnetic metals, plain r²SCAN missed 22 measured heats of solution by 0.13 eV on average and up to 0.5, 32 changes of volume by 0.6 Å³ and up to 3.8, with transition metals' the worst, and 18 bindings with a vacancy by 0.07 eV and up to 0.2, and all three heats at saturation were 0.3 to 0.7 eV too high."}, "notes": ["One atom of Hf took the place of one of Nb in a supercell of 54 atoms that repeats every 9.9 Å, and the atoms were relaxed in the fixed cell.", "No site between the atoms was calculated. Each relaxation kept its starting symmetry, so a lower form with less would have been missed. Zero-point motion and the entropy of vibrations are left out."], "structure": {"cell": {"a": 3.302}, "sites": [["Nb", "2a", 0, 0, 0]], "relaxed_in": "r²SCAN", "starting_structure": "a measured one from the Crystallography Open Database"}, "values": {"replaces": "Nb", "heat_of_solution_from_its_element_eV": 0.25, "heat_of_solution_at_saturation_eV": 0.25, "change_of_volume_Å3_per_solute_atom": 3.7, "strongest_binding_with_a_neighbouring_vacancy_eV": 0.38}, "ground_state": {"method": "r²SCAN", "program": "dft", "energy_above_hull_meV_per_atom": 0, "magnetic_order": "none"}, "notes_on_the_results": {"notes": ["Its heat of solution is 0.25 eV, counted from hcp Hf (space group P6_3/mmc). None of the compounds of Hf that were calculated would form first, so the heat at saturation is the same. The higher that is, the less dissolves.", "Relaxing moves the nearest atoms: 14 Nb by 0.03 Å outwards on average. By the cell's stress and the host's bulk modulus, each atom of Hf would swell the crystal by 3.7 Å³, or 21% of a mean atom's volume. No moment was put on the solute.", "Its binding energy with a vacancy of Nb at 2.86 Å is 0.38 eV, so they attract. There the Hf moves 0.43 Å towards the empty site. With other neighbours it is −0.03 eV for Nb at 3.30 Å. Each is counted from the solute and the vacancy in cells of their own, with every cell corrected for its strain."]}, "run_times": {"this_property": ["Choice of a supercell: 4 s on 16 vCPUs (AMD EPYC).", "r²SCAN single point, 3 runs (1 atom, 6,912 k-points): 3 to 5 s each on 4 vCPUs (AMD EPYC), summing to 12 s.", "r²SCAN single point, 8 runs: from 23 s (53 atoms, 3×3×3 k-mesh, spin-polarised) to 87 s (53 atoms, 128 k-points) on 16 vCPUs (AMD EPYC), summing to 7.0 min.", "r²SCAN relaxation in a fixed cell, 8 runs (3×3×3 k-mesh): from 12 s (54 atoms, 4 steps) to 71 s (53 atoms, 9 steps) on 16 vCPUs (AMD EPYC), summing to 4.9 min.", "Together these used 3.2 vCPU-hours.", "Its runs, timed or not, include those on the perfect crystal, but not any shared ones behind its elements' energies and its competing phases."]}}